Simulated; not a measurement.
{"formula": "TaPd6Te", "space_group": "P4/mmm", "property": "Bader charges", "method": {"name": "r²SCAN, with Bader's analysis of the density", "program": "our DFT code", "known_error": "In our tests on over 100 crystals, our DFT code's and VASP's mean charges of an element differed by 0.01 e in the median, and by about 0.3 e at most, in perchlorates, where our DFT code's match a calculation with all the electrons."}, "notes": ["Sites are numbered by element in the order of the structure's list, and are given only where an element's atoms differ by 0.05 e or more.", "A Bader charge is not an oxidation state: in a salt it's usually smaller, and in an alloy it also counts how the atoms share the space.", "Our own script averages the atoms' charges, and gives any maximum of the density on a bond between two like atoms of a non-metal or metalloid to those atoms.", "Electrons between the atoms, as in an electride, count as an atom's unless the density has a maximum there.", "The values leave out spin–orbit coupling."], "values": {"mean_charges_e": {"Ta": 1.66, "Pd": -0.29, "Te": 0.07}, "charges_of_unlike_sites_e": {"Pd1": -0.39, "Pd2": -0.13, "Pd3": -0.3}, "mean_basin_volumes_Å3": {"Ta": 12.7, "Pd": 16.0, "Te": 20.8}}, "structure": {"cell": {"a": 3.969, "c": 8.208}, "sites": [["Ta", "1a", 0, 0, 0], ["Pd", "1c", 0.5, 0.5, 0], ["Pd", "1d", 0.5, 0.5, 0.5], ["Pd", "4i", 0, 0.5, 0.2279], ["Te", "1b", 0, 0, 0.5]], "relaxed_in": "r²SCAN", "starting_structure": "a calculated one from the Alexandria database"}, "ground_state": {"method": "r²SCAN", "program": "our DFT code", "energy_above_hull_meV_per_atom": 47, "magnetic_order": "none"}, "run_times": {"this_property": ["Our DFT code, r²SCAN single point with Bader charges (8 atoms, 648 k-points): 22 s on 4 vCPUs (AMD EPYC)."]}}